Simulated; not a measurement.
{"material": "amorphous SiO₂/largely crystalline HfO₂ with an oxide layer of 50% Be and 50% Ga", "family": "dipole layers between amorphous silica and largely crystalline hafnia", "design": {"dopant": "Be", "codopant": "Ga", "share": 50}, "added_cations_1e14_per_cm2": {"Be": 3.63, "Ga": 3.63}, "method": "Learned potentials made this structure. NEP89 quenched the two films, and PET-MAD relaxed them, and then, with every mass set to 25 u, melted the middle of the stack at 5000 K, held it at 3200 K for 4.5 ps, cooled it to 1400 K in 9 ps and then to 100 K, and relaxed it. r²SCAN at 500 eV (PAW, Γ point, dipole correction) then relaxed it for up to 12 steps, towards 0.12 eV/Å. Atoms tagged 0 stayed where the potentials put them, and those tagged 2 moved as one body. The undoped stacks' and crystalline oxides' values were calculated beforehand in the DFT code, with the same PAW files. A threshold shift is the vacuum step of a blank, which is the same stack with a layer of HfO₂, less this stack's.", "check_against_measurements": "This method missed its check: for six elements, differences between mean shifts were 0.32 V off, where 0.25 was allowed and predicting no change gives 0.44. That supports a large change's direction, and not its size. The other quantities are unchecked. No measured shift was compared for Be. No measured shift was compared for Ga.", "limits": "There is no silicon channel, gate metal or fixed charge, and the layer was put at the interface by hand. The potentials have no explicit long-range electrostatics. PET-MAD's energies favour large dipoles more than r²SCAN's do, so it probably exaggerates differences between layers. The slab's free faces can set its gap. The melt's height is fixed by an assumed volume for each oxide, which the added thickness mostly repeats.", "note": "This is one small glass. Its step scatters from glass to glass by 0.6 to 1.2 V, depending on the layer, so only the mean of many is a prediction. A state's shares are as the DFT code divides it among the atoms, and another division would give other shares.", "zero_of_the_shifts": "The blank only adds HfO₂ to HfO₂, which should shift nothing, yet its vacuum step lies 0.26 ± 0.05 V from that of the stack with no layer, for an unknown cause. So the zero of these shifts is unsure by about that much, and those from the blank were mostly more negative than the measured ones.", "threshold_shift_of_all_cells_V": {"mean": 0.03, "standard_error": 0.076, "cells": 126, "mean_from_the_stack_with_no_layer": 0.293}, "r2SCAN": {"vacuum_step_hafnia_less_silica_eV": -1.136, "slab_gap_eV": 4.433, "highest_filled_state_shares": {"O": 0.95, "Si": 0.0, "Hf": 0.04, "Be": 0.0, "Ga": 0.0}, "lowest_empty_state_shares": {"O": 0.51, "Si": 0.04, "Hf": 0.3, "Be": 0.01, "Ga": 0.15}, "threshold_shift_V": -0.364, "largest_force_left_eV_per_angstrom": 0.069, "dopants": {"Be": {"effective_coordination_number": 3.02, "oxygen_bond_angstrom": 1.559, "share_of_its_oxygens_on_Si": 0.58, "share_of_its_oxygens_on_Hf": 0.42}, "Ga": {"effective_coordination_number": 4.17, "oxygen_bond_angstrom": 1.885, "share_of_its_oxygens_on_Si": 0.5, "share_of_its_oxygens_on_Hf": 0.43}}, "Si_O_Si_bridges": 40, "oxygens_on_one_Si": 16, "O_O_bonds": 0}, "structure_from_the_learned_potentials": {"cell_angstrom": [10.5, 10.5, 28.0], "elements": "O Si O O O O Si O O O Si O O O Si O O Si O Si O Si O O O Si O Si Si O Si Si O O O O Si O O O O O Si O O O O O Si Si Si Si O O O O O O O O Si O O Si Si Si O O Si O Si O O Hf O Hf Hf Hf Hf O Hf O Hf Hf O O Hf O Hf O Hf O Hf O O Hf O O O Hf O Hf O O O O O O O O O O Hf O O O O O O O O O O O Hf Hf Hf O Hf O O Hf O O O O Hf O Hf O Hf O O O Be O Be Be Ga O Be O O O Ga O O O Ga O O Ga", "tags": "010100001001101001000101011101000010001111011110110101011011111010010011112211221221121212112222111112212221122121222111122212211112121112222121111111111111111111", "positions_angstrom": [[2.121, 7.28, 5.233], [6.348, 8.362, 10.004], [10.264, 1.556, 7.968], [3.206, 1.866, 13.98], [2.691, 8.242, 7.722], [8.355, 8.876, 6.787], [4.831, 10.38, 6.117], [0.05, 10.174, 6.007], [7.572, 0.636, 12.744], [6.27, 8.581, 8.355], [0.687, 0.964, 6.744], [3.444, 7.727, 12.976], [1.363, 2.549, 9.942], [10.127, 7.461, 5.604], [0.791, 6.587, 11.114], [0.096, 8.623, 8.02], [5.405, 4.219, 6.383], [6.793, 5.476, 9.386], [1.073, 3.748, 7.573], [0.381, 2.865, 8.727], [3.674, 9.359, 5.538], [8.257, 3.034, 10.62], [3.021, 3.514, 5.71], [9.444, 5.114, 13.979], [0.8, 4.905, 5.249], [3.96, 3.126, 13.105], [5.532, 3.131, 13.051], [2.749, 0.406, 13.3], [0.868, 6.426, 5.817], [8.546, 7.454, 12.893], [1.425, 3.586, 5.997], [3.498, 0.993, 8.339], [4.831, 1.484, 5.642], [4.603, 10.494, 7.709], [7.312, 9.568, 10.454], [6.742, 6.724, 6.626], [9.913, 8.779, 6.558], [4.023, 2.496, 7.941], [3.323, 0.878, 9.919], [3.335, 2.979, 11.612], [9.49, 9.758, 11.675], [6.995, 4.037, 10.241], [6.857, 8.356, 6.869], [6.807, 6.823, 10.292], [1.521, 5.426, 11.941], [9.569, 3.607, 9.604], [8.135, 5.493, 8.513], [1.055, 6.288, 7.435], [4.614, 8.765, 12.605], [8.172, 6.092, 13.742], [1.317, 7.613, 8.325], [9.714, 8.57, 12.723], [0.813, 2.128, 5.594], [0.621, 7.805, 12.301], [2.126, 0.716, 7.487], [2.028, 9.871, 14.29], [1.782, 0.919, 12.064], [6.137, 9.443, 5.873], [8.36, 1.442, 10.356], [1.599, 7.284, 9.88], [5.812, 9.623, 15.258], [8.109, 3.166, 12.26], [6.884, 5.408, 13.16], [5.452, 5.758, 6.996], [8.129, 0.122, 11.338], [3.242, 7.932, 6.205], [4.287, 6.706, 6.389], [5.124, 8.509, 11.082], [4.372, 2.923, 6.398], [5.309, 5.519, 8.603], [2.442, 1.834, 10.899], [7.883, 6.684, 15.304], [6.284, 1.245, 17.354], [7.536, 5.64, 17.228], [2.641, 3.486, 20.746], [4.392, 4.9, 21.232], [6.1, 8.407, 18.634], [9.793, 3.418, 18.544], [4.391, 10.147, 21.245], [6.146, 6.012, 20.952], [8.88, 8.433, 15.731], [9.64, 3.482, 20.75], [0.891, 4.897, 21.232], [2.716, 8.397, 18.731], [9.594, 4.729, 16.859], [2.641, 0.76, 20.949], [9.668, 8.646, 18.682], [4.39, 8.773, 22.717], [0.944, 0.683, 17.474], [7.888, 3.525, 22.705], [4.308, 0.507, 17.263], [0.892, 7.396, 18.925], [9.642, 2.231, 22.334], [2.641, 8.734, 20.762], [4.388, 3.528, 22.703], [0.892, 10.146, 21.245], [8.308, 2.312, 14.866], [7.853, 9.653, 19.182], [2.534, 9.842, 17.275], [1.123, 6.1, 17.264], [8.202, 2.142, 18.513], [7.893, 4.898, 21.235], [0.891, 6.332, 22.763], [6.527, 3.964, 16.945], [4.392, 1.089, 22.762], [6.139, 3.488, 20.748], [6.139, 8.735, 20.762], [0.912, 4.75, 19.001], [8.003, 4.723, 19.045], [0.892, 1.088, 22.764], [0.894, 3.526, 22.703], [9.576, 10.117, 17.038], [2.642, 7.479, 22.341], [4.256, 4.724, 19.03], [7.897, 6.332, 22.766], [9.641, 0.755, 20.954], [6.144, 0.76, 20.952], [4.499, 9.91, 19.042], [2.964, 6.773, 17.491], [10.069, 2.163, 16.74], [0.75, 9.982, 19.105], [9.643, 6.01, 20.948], [9.64, 8.731, 20.76], [4.392, 6.333, 22.761], [6.26, 2.951, 18.586], [7.89, 10.145, 21.247], [6.142, 2.236, 22.332], [10.372, 7.674, 16.756], [2.711, 3.384, 18.587], [2.605, 1.801, 16.732], [4.333, 2.151, 18.601], [2.642, 2.236, 22.331], [7.436, 9.947, 15.526], [2.64, 6.012, 20.947], [4.4, 7.436, 19.337], [5.696, 8.749, 13.887], [8.164, 1.163, 16.624], [7.892, 1.086, 22.767], [9.643, 7.478, 22.341], [0.892, 8.773, 22.717], [6.143, 7.481, 22.343], [5.42, 9.032, 16.769], [7.887, 8.772, 22.719], [5.845, 6.49, 17.733], [7.914, 1.972, 13.352], [0.992, 2.151, 18.846], [4.384, 6.188, 18.335], [9.316, 5.293, 9.411], [1.951, 8.055, 13.941], [9.992, 9.057, 14.236], [6.713, 4.013, 12.676], [4.849, 0.397, 15.295], [2.216, 4.321, 16.834], [3.247, 4.278, 14.052], [2.402, 3.109, 15.406], [9.901, 6.14, 10.486], [0.83, 3.494, 14.501], [4.057, 10.3, 12.591], [1.464, 5.108, 13.71], [1.461, 6.548, 14.889], [8.05, 7.672, 17.748], [9.624, 3.671, 15.201]]}, "structure_after_r2SCAN": {"cell_angstrom": [10.5, 10.5, 28.0], "elements": "O Si O O O O Si O O O Si O O O Si O O Si O Si O Si O O O Si O Si Si O Si Si O O O O Si O O O O O Si O O O O O Si Si Si Si O O O O O O O O Si O O Si Si Si O O Si O Si O O Hf O Hf Hf Hf Hf O Hf O Hf Hf O O Hf O Hf O Hf O Hf O O Hf O O O Hf O Hf O O O O O O O O O O Hf O O O O O O O O O O O Hf Hf Hf O Hf O O Hf O O O O Hf O Hf O Hf O O O Be O Be Be Ga O Be O O O Ga O O O Ga O O Ga", "tags": "010100001001101001000101011101000010001111011110110101011011111010010011112211221221121212112222111112212221122121222111122212211112121112222121111111111111111111", "positions_angstrom": [[2.121, 7.28, 5.233], [6.362, 8.376, 9.989], [10.264, 1.556, 7.968], [3.39, 2.036, 13.829], [2.691, 8.242, 7.722], [8.355, 8.876, 6.787], [4.831, 10.38, 6.117], [0.05, 10.174, 6.007], [7.851, 0.689, 12.652], [6.27, 8.581, 8.355], [0.687, 0.964, 6.744], [3.491, 7.896, 12.983], [1.353, 2.594, 9.948], [10.127, 7.461, 5.604], [0.904, 6.568, 10.99], [0.096, 8.623, 8.02], [5.405, 4.219, 6.383], [6.797, 5.499, 9.366], [1.073, 3.748, 7.573], [0.381, 2.865, 8.727], [3.674, 9.359, 5.538], [8.278, 3.058, 10.503], [3.021, 3.514, 5.71], [9.628, 5.267, 13.733], [0.8, 4.905, 5.249], [4.146, 3.245, 12.898], [5.711, 3.195, 12.833], [2.868, 0.571, 13.239], [0.868, 6.426, 5.817], [8.653, 7.554, 12.576], [1.425, 3.586, 5.997], [3.498, 0.993, 8.339], [4.831, 1.484, 5.642], [4.603, 10.494, 7.709], [7.323, 9.577, 10.459], [6.742, 6.724, 6.626], [9.913, 8.779, 6.558], [4.023, 2.496, 7.941], [3.301, 0.873, 9.908], [3.468, 3.05, 11.436], [9.643, 9.814, 11.372], [7.001, 4.056, 10.197], [6.857, 8.356, 6.869], [6.822, 6.839, 10.278], [1.67, 5.413, 11.764], [9.569, 3.636, 9.519], [8.125, 5.521, 8.474], [1.055, 6.288, 7.435], [4.669, 8.881, 12.529], [8.347, 6.231, 13.514], [1.317, 7.613, 8.325], [9.852, 8.624, 12.427], [0.813, 2.128, 5.594], [0.745, 7.814, 12.11], [2.126, 0.716, 7.487], [2.151, 10.084, 14.276], [1.828, 1.065, 12.065], [6.137, 9.443, 5.873], [8.319, 1.475, 10.194], [1.743, 7.295, 9.825], [6.067, 9.86, 15.02], [8.28, 3.23, 12.128], [7.046, 5.49, 13.032], [5.452, 5.758, 6.996], [8.234, 0.158, 11.197], [3.242, 7.932, 6.205], [4.287, 6.706, 6.389], [5.105, 8.542, 11.005], [4.372, 2.923, 6.398], [5.309, 5.519, 8.603], [2.486, 1.91, 10.854], [8.134, 6.916, 15.043], [6.567, 1.513, 17.133], [7.804, 5.895, 16.959], [2.953, 3.824, 20.446], [4.703, 5.238, 20.932], [6.406, 8.688, 18.363], [10.093, 3.707, 18.284], [4.703, 10.485, 20.946], [6.457, 6.35, 20.652], [9.122, 8.651, 15.508], [9.952, 3.82, 20.45], [1.203, 5.235, 20.932], [3.033, 8.676, 18.45], [9.871, 4.991, 16.594], [2.952, 1.098, 20.65], [9.992, 8.938, 18.396], [4.702, 9.111, 22.418], [1.245, 0.97, 17.205], [8.199, 3.862, 22.405], [4.609, 0.797, 17.013], [1.201, 7.697, 18.655], [9.954, 2.569, 22.034], [2.952, 9.072, 20.462], [4.699, 3.866, 22.403], [1.204, 10.484, 20.946], [8.566, 2.475, 14.68], [8.167, 9.986, 18.85], [2.837, 10.13, 17.026], [1.414, 6.379, 16.995], [8.488, 2.443, 18.274], [8.205, 5.236, 20.936], [1.202, 6.67, 22.463], [6.795, 4.234, 16.667], [4.703, 1.427, 22.462], [6.45, 3.826, 20.448], [6.45, 9.073, 20.462], [1.202, 5.051, 18.722], [8.291, 5.029, 18.766], [1.204, 1.426, 22.464], [1.206, 3.864, 22.403], [9.891, 10.366, 16.737], [2.953, 7.817, 22.042], [4.563, 5.03, 18.73], [8.208, 6.67, 22.466], [9.953, 1.093, 20.655], [6.455, 1.098, 20.652], [4.809, 10.201, 18.771], [3.261, 7.056, 17.206], [10.338, 2.424, 16.508], [1.038, 10.294, 18.819], [9.954, 6.348, 20.648], [9.951, 9.069, 20.461], [4.703, 6.671, 22.462], [6.542, 3.244, 18.325], [8.202, 10.483, 20.948], [6.453, 2.574, 22.033], [10.677, 7.962, 16.484], [3.016, 3.678, 18.322], [2.911, 2.079, 16.515], [4.626, 2.442, 18.354], [2.954, 2.574, 22.032], [7.693, 10.16, 15.296], [2.952, 6.35, 20.647], [4.709, 7.72, 19.062], [5.853, 8.919, 13.706], [8.447, 1.373, 16.455], [8.203, 1.424, 22.468], [9.954, 7.816, 22.042], [1.203, 9.111, 22.418], [6.455, 7.819, 22.043], [5.665, 9.303, 16.532], [8.198, 9.11, 22.419], [6.143, 6.787, 17.45], [8.169, 2.053, 13.214], [1.295, 2.45, 18.577], [4.677, 6.49, 18.03], [9.349, 5.315, 9.302], [1.954, 8.281, 13.864], [10.225, 9.101, 13.93], [6.892, 4.094, 12.538], [5.153, 0.668, 15.043], [2.504, 4.597, 16.575], [3.502, 4.461, 13.812], [2.666, 3.356, 15.196], [10.023, 6.151, 10.322], [1.076, 3.675, 14.306], [4.122, 10.418, 12.48], [1.721, 5.271, 13.537], [1.61, 6.683, 14.726], [8.36, 7.937, 17.486], [9.868, 3.863, 14.984]]}, "run_times": ["melt and quench of 2 cells with the learned potential PET-MAD, 64 runs (162 atoms): 2,162 to 5,181 s each on 4 vCPUs (AMD EPYC, Intel Xeon).", "r²SCAN relaxation, 127 runs (162 atoms): 99 to 544 s each on 16 vCPUs (AMD EPYC, Intel Xeon).", "HSE06 single point, 4 runs (162 atoms): 390 to 727 s each on 16 vCPUs (AMD EPYC, Intel Xeon)."]}